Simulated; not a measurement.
{"formula": "Sr5SeS4", "space_group": "C2/m", "property": "Seebeck coefficient against doping and temperature", "of": {"carriers": "holes"}, "method": {"name": "Boltzmann equation at a constant relaxation time, on r²SCAN's bands with spin–orbit coupling and without rVV10", "program": "The DFT code and BoltzTraP2 26.3.1", "known_error": "In our only tests with gaps over 1 eV in r²SCAN, on three oxides and TiCoSb, whose gaps reach 2.2 eV, it fell short of all 14 measured coefficients, typically by a third. Our checks add no k-points between the lines that a note describes, so a value can occasionally be off by several times what they show, above all where many bands cross near an edge, as in a supercell."}, "notes": ["Each mass is that of one parabolic band with as many holes and the same conductivity or Seebeck coefficient.", "The values without an axis are for grains of all orientations side by side. In so low a symmetry the axes are the conductivity's principal ones, which are found anew at each doping and temperature.", "While one sign of carrier conducts, the coefficient depends on how the relaxation time changes with energy, and not on its length. The second set of values has scattering in proportion to the density of states, which in doped crystals missed measurements by more, nearly always falling short, and sometimes had the wrong sign.", "The highest power factor is sought among the dopings of 10¹⁷ to 10²¹ per cm³ that give the coefficient the carriers' own sign, and leave the Fermi level within 0.5 eV of the gap.", "Doping only moves the Fermi level in the static crystal's bands, which is crude at 10²¹ per cm³. Phonon drag and polarons are left out, and whether the crystal can be so doped or so heated isn't calculated.", "The remaining notes are on the crystal's structure and ground state.", "The gap in r²SCAN+rVV10 is typically 20 to 30% too narrow, by our tests."], "values": {"net_doping_per_cm3": [1e+18, 1e+19, 1e+20, 1e+21], "seebeck_coefficient_microvolt_per_K": {"300 K": [509, 317, 152, 54], "600 K": [631, 434, 246, 102], "900 K": [700, 502, 308, 141]}, "seebeck_coefficient_with_scattering_by_density_of_states_microvolt_per_K": {"300 K": [416, 226, 82, 15], "600 K": [536, 340, 159, 37], "900 K": [606, 409, 218, 65]}, "seebeck_coefficient_by_axis_microvolt_per_K": {"best conducting": {"300 K": [494, 303, 147, 57], "600 K": [628, 431, 246, 107], "900 K": [703, 505, 312, 147]}, "second": {"300 K": [516, 322, 153, 56], "600 K": [632, 435, 247, 102], "900 K": [699, 501, 307, 138]}, "third": {"300 K": [530, 336, 160, 48], "600 K": [634, 437, 245, 95], "900 K": [696, 498, 303, 134]}}, "conductivity_over_relaxation_time_1e18_per_ohm_m_s": {"300 K": [0.03, 0.3, 2.7, 19], "600 K": [0.024, 0.24, 2.3, 18], "900 K": [0.02, 0.2, 2.0, 16]}, "conductivity_over_relaxation_time_by_axis_1e18_per_ohm_m_s": {"best conducting": {"300 K": [0.041, 0.4, 3.4, 25], "600 K": [0.031, 0.31, 2.9, 23], "900 K": [0.026, 0.26, 2.5, 21]}, "second": {"300 K": [0.028, 0.27, 2.6, 19], "600 K": [0.023, 0.23, 2.2, 18], "900 K": [0.019, 0.19, 1.9, 16]}, "third": {"300 K": [0.021, 0.21, 2.2, 14], "600 K": [0.019, 0.19, 1.8, 13], "900 K": [0.016, 0.16, 1.5, 12]}}, "fermi_level_below_the_valence_band_top_eV": {"300 K": [-0.08, -0.02, 0.06, 0.22], "600 K": [-0.24, -0.12, 0.01, 0.2], "900 K": [-0.42, -0.24, -0.06, 0.17]}, "conductivity_mass_in_electron_masses": {"300 K": [0.94, 0.95, 1.0, 1.5], "600 K": [1.2, 1.2, 1.2, 1.6], "900 K": [1.4, 1.4, 1.4, 1.7]}, "seebeck_mass_in_electron_masses": {"300 K": [1.1, 1.2, 1.3, 1.8], "600 K": [1.5, 1.5, 1.5, 1.9], "900 K": [1.6, 1.7, 1.7, 1.9]}, "highest_power_factor_over_relaxation_time_1e10_W_per_m_K2_s": {"300 K": 6.6, "600 K": 19, "900 K": 32}, "doping_at_that_power_factor_per_cm3": {"300 K": 2e+20, "600 K": 6e+20, "900 K": 9e+20}, "seebeck_coefficient_at_that_power_factor_microvolt_per_K": {"300 K": 116, "600 K": 125, "900 K": 148}, "gap_of_these_bands_eV": 2.72}, "structure": {"cell": {"a": 14.216, "b": 4.285, "c": 10.502, "beta": 119.5}, "sites": [["Sr", "2a", 0, 0, 0], ["Sr", "4i", 0.2019, 0, 0.8045], ["Sr", "4i", 0.3969, 0, 0.6034], ["Se", "2c", 0, 0, 0.5], ["S", "4i", 0.2007, 0, 0.2981], ["S", "4i", 0.4008, 0, 0.0996]], "relaxed_in": "r²SCAN+rVV10", "starting_structure": "a calculated one from the Alexandria database"}, "ground_state": {"method": "r²SCAN+rVV10", "program": "dft", "energy_above_hull_meV_per_atom": 5, "magnetic_order": "none"}, "notes_on_the_results": {"notes": ["The bands have a gap of 2.72 eV, against a gap of 2.78 eV without spin–orbit coupling.", "Within 0.3 eV of their top, the valence bands have maxima at Γ (one valley), at Γ (one valley, 0.04 eV lower) and at Γ (one valley, 0.22 eV lower).", "The sums count the calculated bands' states within 1.2 eV of the band edges, with BoltzTraP2's limit on the Fermi function's argument (fd._FD_XMAX) set to 60. For the second set, our script finds the mean squared velocity at each energy in bins of 0.005 meV, on up to eight randomly shifted k-meshes.", "BoltzTraP2 interpolated the bands from 1,153 k-points that symmetry leaves distinct, and misses further points near the edges by about 1 meV. The crystal's lattice planes lie up to 9.1 Å apart, so each k-point near a band edge was put on a line of 12 across the zone, at right angles to those planes. As a check, the sums were repeated with lines of half as many, and with a Fourier series that is smoother from one line to the next, each time with other random shifts. That changes the given tables of Seebeck coefficients and conductivities by 2% or less, with a coefficient's size taken as at least 86 μV/K and at most 500."]}, "run_times": {"this_property": ["r²SCAN single point, 2 runs (10 atoms): 6 s (36 k-points) and 16 s (144 k-points) on 4 vCPUs (AMD EPYC).", "r²SCAN single point with band energies (10 atoms, 36 k-points, bands at 86 k-points): 8 s on 16 vCPUs (AMD EPYC).", "r²SCAN single point with band energies (10 atoms, 36 k-points, bands at 33 k-points): 13 s on 4 vCPUs (AMD EPYC).", "r²SCAN+SOC single point with band energies, 3 runs (10 atoms, 36 k-points): from 15 s (bands at 43 k-points) to 44 s (bands at 206 k-points) on 16 vCPUs (AMD EPYC), summing to 94 s.", "r²SCAN+SOC single point with band energies, 3 runs (10 atoms, 36 k-points): from 52 s (bands at 239 k-points) to 2.1 min (bands at 240 k-points) on 16 vCPUs (Intel Xeon), summing to 4.7 min.", "BoltzTraP2, band interpolation and Boltzmann transport, 3 runs (10 atoms, 13 bands): from 17 s to 20 s (both of those: 1,153 irreducible k-points) on 4 vCPUs (Intel Xeon), summing to 55 s.", "BoltzTraP2, band interpolation and search for valleys (10 atoms, 13 bands, 440 irreducible k-points): 3 s on 4 vCPUs (AMD EPYC).", "Together these used 1.8 vCPU-hours."]}}